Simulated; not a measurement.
{"material": "amorphous Sr₀.₇Hf₀.₃O₁.₃ on monolayer MoS₂", "family": "amorphous insulators on monolayer channels", "design": {"channel": "MoS2", "host": "Sr", "guest": "Hf", "share": 0.3, "nitrogen": 0}, "what": "one periodic stack of amorphous Sr₀.₇Hf₀.₃O₁.₃ and monolayer MoS₂, with two interfaces", "formula": "Hf14Mo12Sr33H8O65S24", "method": "A stack is periodic, with one perfect trigonal prismatic sheet of 12 formula units between the two faces of a film of the insulator. The film was melted and quenched alone by the learned potential PET-MAD, with every mass set to 25 u, and four hydrogens on each face, which extra anions balance (two H₂O in an oxide). Restraints kept it within 21 Å, the anions apart, and each hydrogen on an anion near its face. That potential, with D3's dispersion, laid the sheet on the film and set the stack's height. Then r²SCAN+rVV10 relaxed its atoms for up to about eight steps at Γ, and r²SCAN at one other k-point lined up the sheet and the film's middle by the potentials at their atoms. The insulator's edges are medians over 6 cells of the glass alone, which PET-MAD quenched and r²SCAN relaxed. They are from PBE0 with 1/ε∞ of exact exchange, in one snapshot of PET-MAD's zero-point and 300 K vibrations. The sheet is cut from the 2H crystal, as r²SCAN+rVV10 relaxes that. Its edges are the free sheet's in HSE06, each moved as spin–orbit coupling moves r²SCAN's. The code is our DFT code, but for the crystal, the spin–orbit shifts and the glass's ε∞, which are VASP's.", "check_against_measurements": {"summary": "This method failed its check, against 20 barriers for holes by photoemission on MoS₂ and WS₂ of one or more layers. A change of insulator was 1.31 eV off (root mean square), where 0.5 was allowed and predicting no change gives 1.28. The values were 1.0 eV off, and the worst, one each of TiO₂ and ZnO, 2.5 eV. Three changes of channel on silica were 0.95 eV off, against 0.57. Six conduction edges by internal photoemission were from 0.4 eV too low to 1.4 eV too high. These figures are from before hydrogen was tethered to the anions in the melt. The channel's gap, which the barrier for electrons subtracts, is unchecked, as are the density, the permittivity and the bonds.", "properties": {}}, "caveats": ["The barriers rest on the dipoles of the film's faces, which the potential and the assumed amount of hydrogen set, and the standard errors leave that out. The potential feels no long-range field, and nothing keeps a film unpolarised. So a stack's barriers are for the film's middle, between faces whose own can differ by 2 eV. An insulator that is grown on a sheet may meet it quite differently, and its screening of the sheet's gap isn't included.", "A stack has a gap if r²SCAN gives it over 0.3 eV at its one k-point. The others are averaged in, and the mean is unsound if they are the majority.", "By our own rule, a cell is partly crystallised if its cations' strongest Bragg peak is over half a perfect crystal's. Glassy ones have 0.15 to 0.4 of it, and some lie between.", "The hybrid's gaps of these glasses can miss those of real films by about 2 eV either way. Silica's is 9.9 eV against a measured 8.9 (Afanas'ev and Stesmans, 2000).", "The quick quench leaves defects in some films, such as molecules of water, or silicon with under four anions."], "this_stack": {"electron_barrier_ev": null, "hole_barrier_ev": null, "r2scan_gap_at_one_k_point_ev": 0.118}, "mean_of_all_stacks": {"electron_barrier_ev": null, "hole_barrier_ev": null, "percent_with_a_gap": 25.0}, "partly_crystallised": false, "strongest_bragg_peak_of_the_cations": 0.223, "closest_pair_across_without_hydrogen": {"atoms": "S–O", "angstrom": 3.05}, "hydrogens_on_no_anion": 0, "quench_ps": 14.4, "structure_from_learned_potential": {"lattice_angstrom": [[11.0, 0.0, 0.0], [-5.5, 9.526, 0.0], [0.0, 0.0, 26.088]], "sites_fractional": [["Mo", 0.1916, 0.6896, 0.049], ["S", 0.8558, 0.3558, 0.9907], ["S", 0.8575, 0.3566, 0.1095], ["Mo", 0.356, 0.022, 0.0495], ["S", 0.0237, 0.6892, 0.9897], ["S", 0.0259, 0.6928, 0.1079], ["Mo", 0.19, 0.19, 0.0492], ["S", 0.8566, 0.8569, 0.9893], ["S", 0.8594, 0.8596, 0.1077], ["Mo", 0.3558, 0.5218, 0.05], ["S", 0.0248, 0.1914, 0.9894], ["S", 0.0236, 0.1898, 0.109], ["Mo", 0.525, 0.8577, 0.0489], ["S", 0.1913, 0.5226, 0.9901], ["S", 0.1905, 0.524, 0.1094], ["Mo", 0.5241, 0.3571, 0.0504], ["S", 0.1914, 0.0248, 0.9892], ["S", 0.189, 0.0236, 0.1085], ["Mo", 0.6919, 0.6915, 0.0499], ["S", 0.357, 0.3569, 0.9904], ["S", 0.3558, 0.356, 0.1095], ["Mo", 0.8576, 0.0246, 0.0487], ["S", 0.5229, 0.6875, 0.9906], ["S", 0.5236, 0.6908, 0.1086], ["Mo", 0.6902, 0.1887, 0.0503], ["S", 0.3574, 0.8565, 0.9893], ["S", 0.3582, 0.8553, 0.1082], ["Mo", 0.8575, 0.5238, 0.0498], ["S", 0.5241, 0.1885, 0.9913], ["S", 0.5233, 0.1888, 0.1099], ["Mo", 0.0246, 0.8582, 0.0483], ["S", 0.6928, 0.5267, 0.9916], ["S", 0.6921, 0.5254, 0.1097], ["Mo", 0.0245, 0.3566, 0.0496], ["S", 0.6913, 0.0255, 0.9897], ["S", 0.691, 0.0228, 0.1091], ["Sr", 0.254, 0.7862, 0.3902], ["O", 0.9281, 0.5353, 0.3251], ["O", 0.8891, 0.9933, 0.7444], ["O", 0.9648, 0.8606, 0.352], ["O", 0.5637, 0.8699, 0.2305], ["O", 0.7424, 0.7086, 0.8075], ["O", 0.2634, 0.6447, 0.5465], ["O", 0.1505, 0.0787, 0.4469], ["Sr", 0.408, 0.2398, 0.2938], ["O", 0.3026, 0.5718, 0.6644], ["Hf", 0.1293, 0.3132, 0.3241], ["O", 0.5639, 0.5562, 0.5565], ["Sr", 0.0455, 0.5596, 0.7285], ["O", 0.4193, 0.8665, 0.6116], ["O", 0.1946, 0.7897, 0.6822], ["Sr", 0.7667, 0.3501, 0.2637], ["Sr", 0.8277, 0.1928, 0.7419], ["O", 0.8018, 0.1614, 0.6158], ["Sr", 0.3242, 0.0221, 0.6378], ["Sr", 0.6186, 0.9543, 0.6596], ["Hf", 0.1008, 0.5671, 0.2888], ["O", 0.5741, 0.3776, 0.8958], ["Sr", 0.0408, 0.8309, 0.2586], ["O", 0.2119, 0.3053, 0.5222], ["O", 0.1217, 0.0654, 0.6394], ["Hf", 0.3679, 0.87, 0.5329], ["O", 0.3691, 0.0123, 0.8493], ["O", 0.6234, 0.3075, 0.3477], ["O", 0.8638, 0.6953, 0.5499], ["O", 0.869, 0.5633, 0.4496], ["O", 0.9601, 0.3125, 0.4791], ["Hf", 0.4062, 0.6191, 0.3412], ["O", 0.6197, 0.8387, 0.8763], ["O", 0.3352, 0.1477, 0.7464], ["O", 0.6072, 0.6943, 0.3254], ["Hf", 0.1305, 0.3544, 0.8316], ["O", 0.595, 0.3602, 0.7948], ["O", 0.5819, 0.4198, 0.2337], ["Sr", 0.6298, 0.8717, 0.4274], ["O", 0.0356, 0.4158, 0.8792], ["O", 0.7686, 0.1352, 0.8248], ["Sr", 0.3974, 0.5515, 0.493], ["O", 0.9274, 0.0438, 0.5163], ["Hf", 0.7112, 0.5439, 0.5], ["O", 0.489, 0.8849, 0.3391], ["O", 0.1603, 0.5054, 0.3554], ["O", 0.6169, 0.1044, 0.4266], ["O", 0.5097, 0.2996, 0.6507], ["O", 0.5692, 0.0997, 0.7206], ["Sr", 0.777, 0.3285, 0.8662], ["Sr", 0.1901, 0.8876, 0.7691], ["Sr", 0.8775, 0.9604, 0.8412], ["Sr", 0.4384, 0.2955, 0.5567], ["Sr", 0.0546, 0.8747, 0.5026], ["O", 0.0393, 0.3617, 0.2687], ["Sr", 0.375, 0.6041, 0.7539], ["Sr", 0.7529, 0.9442, 0.2905], ["O", 0.8148, 0.8105, 0.2304], ["O", 0.4497, 0.0842, 0.5412], ["Sr", 0.5519, 0.6418, 0.228], ["Sr", 0.0304, 0.1929, 0.5959], ["Sr", 0.7705, 0.3637, 0.6269], ["O", 0.5142, 0.0905, 0.2752], ["Sr", 0.0042, 0.5412, 0.5269], ["Sr", 0.9797, 0.7814, 0.6348], ["Sr", 0.5113, 0.5457, 0.6444], ["O", 0.1771, 0.8281, 0.5736], ["O", 0.1131, 0.1692, 0.8337], ["O", 0.7711, 0.3998, 0.7189], ["O", 0.7278, 0.7971, 0.6502], ["O", 0.0873, 0.3612, 0.7573], ["O", 0.9032, 0.7161, 0.725], ["Sr", 0.7084, 0.1534, 0.5204], ["O", 0.4022, 0.6716, 0.4128], ["O", 0.9086, 0.54, 0.8136], ["O", 0.2735, 0.9135, 0.2148], ["O", 0.7016, 0.7067, 0.4599], ["Hf", 0.7473, 0.7904, 0.7277], ["Hf", 0.0599, 0.2009, 0.4729], ["O", 0.3322, 0.6452, 0.2726], ["Sr", 0.8766, 0.372, 0.4002], ["Hf", 0.1187, 0.0432, 0.3708], ["O", 0.2041, 0.7779, 0.3001], ["O", 0.5204, 0.3927, 0.4716], ["O", 0.7801, 0.1619, 0.3294], ["Sr", 0.1278, 0.1576, 0.7252], ["O", 0.0488, 0.1989, 0.3892], ["O", 0.3389, 0.4621, 0.8342], ["O", 0.2638, 0.8743, 0.47], ["Hf", 0.5923, 0.1116, 0.3501], ["Sr", 0.7237, 0.8167, 0.5522], ["O", 0.2465, 0.7086, 0.7927], ["O", 0.1393, 0.1394, 0.301], ["O", 0.6045, 0.5635, 0.7256], ["Sr", 0.7694, 0.6232, 0.3746], ["Sr", 0.569, 0.5978, 0.8735], ["O", 0.7302, 0.3867, 0.5388], ["Hf", 0.542, 0.2628, 0.7246], ["Sr", 0.1079, 0.663, 0.8684], ["Hf", 0.7641, 0.552, 0.772], ["O", 0.5868, 0.8242, 0.742], ["Sr", 0.4165, 0.1491, 0.4473], ["Hf", 0.2324, 0.6797, 0.6246], ["O", 0.5535, 0.8795, 0.512], ["O", 0.3031, 0.0519, 0.3639], ["O", 0.0193, 0.541, 0.6242], ["Hf", 0.4098, 0.8792, 0.2639], ["Sr", 0.3688, 0.2363, 0.8389], ["O", 0.0521, 0.8594, 0.8507], ["O", 0.9842, 0.5807, 0.2259], ["O", 0.3402, 0.4142, 0.3274], ["Sr", 0.5333, 0.945, 0.8091], ["H", 0.3117, 0.969, 0.1845], ["H", 0.5764, 0.3971, 0.1978], ["H", 0.013, 0.5822, 0.1911], ["H", 0.8288, 0.8438, 0.1955], ["H", 0.3578, 0.9891, 0.8851], ["H", 0.6138, 0.8817, 0.9075], ["H", 0.5501, 0.3587, 0.9313], ["H", 0.1244, 0.9389, 0.8688]]}, "structure_after_r2scan": {"lattice_angstrom": [[11.0, 0.0, 0.0], [-5.5, 9.526, 0.0], [0.0, 0.0, 26.088]], "sites_fractional": [["Mo", 0.2364, 0.7253, 0.0513], ["S", 0.9009, 0.391, 0.9919], ["S", 0.9023, 0.3917, 0.1118], ["Mo", 0.4011, 0.0571, 0.0519], ["S", 0.0689, 0.7246, 0.9913], ["S", 0.0704, 0.7276, 0.1104], ["Mo", 0.2339, 0.225, 0.0515], ["S", 0.9014, 0.8921, 0.9909], ["S", 0.9038, 0.8938, 0.1101], ["Mo", 0.401, 0.5586, 0.0522], ["S", 0.0689, 0.2267, 0.9909], ["S", 0.0676, 0.2251, 0.1113], ["Mo", 0.5694, 0.8922, 0.0512], ["S", 0.2352, 0.5578, 0.9914], ["S", 0.2341, 0.5588, 0.1118], ["Mo", 0.569, 0.3923, 0.0523], ["S", 0.2364, 0.06, 0.9911], ["S", 0.2338, 0.0583, 0.111], ["Mo", 0.7361, 0.725, 0.0516], ["S", 0.4008, 0.3926, 0.9927], ["S", 0.4007, 0.3913, 0.1119], ["Mo", 0.9023, 0.0598, 0.0508], ["S", 0.568, 0.7231, 0.9921], ["S", 0.5696, 0.7263, 0.1112], ["Mo", 0.7357, 0.2247, 0.0524], ["S", 0.4025, 0.8919, 0.9913], ["S", 0.4034, 0.8907, 0.1111], ["Mo", 0.902, 0.5583, 0.0518], ["S", 0.5689, 0.2234, 0.9931], ["S", 0.568, 0.2241, 0.1121], ["Mo", 0.0694, 0.8929, 0.0505], ["S", 0.7361, 0.5588, 0.9923], ["S", 0.7364, 0.5594, 0.112], ["Mo", 0.0683, 0.3918, 0.0514], ["S", 0.7355, 0.0597, 0.9913], ["S", 0.7357, 0.0574, 0.1116], ["Sr", 0.2621, 0.7847, 0.3872], ["O", 0.9279, 0.5396, 0.3214], ["O", 0.886, 0.9859, 0.7456], ["O", 0.9357, 0.8522, 0.3508], ["O", 0.5661, 0.8608, 0.2289], ["O", 0.735, 0.7047, 0.8067], ["O", 0.2446, 0.6264, 0.5464], ["O", 0.1194, 0.0518, 0.4476], ["Sr", 0.3993, 0.2254, 0.296], ["O", 0.2888, 0.562, 0.665], ["Hf", 0.1046, 0.2941, 0.3198], ["O", 0.543, 0.5359, 0.5552], ["Sr", 0.0237, 0.541, 0.7261], ["O", 0.3968, 0.8504, 0.6104], ["O", 0.1695, 0.7723, 0.6792], ["Sr", 0.7651, 0.3526, 0.2618], ["Sr", 0.8073, 0.1717, 0.7422], ["O", 0.7781, 0.1448, 0.6159], ["Sr", 0.3034, 0.0059, 0.6354], ["Sr", 0.5949, 0.9387, 0.6589], ["Hf", 0.099, 0.5638, 0.2858], ["O", 0.5689, 0.3865, 0.8961], ["Sr", 0.0425, 0.8315, 0.2619], ["O", 0.1886, 0.283, 0.5231], ["O", 0.1043, 0.0519, 0.6413], ["Hf", 0.3468, 0.8529, 0.5316], ["O", 0.3637, 0.0105, 0.8644], ["O", 0.6293, 0.3033, 0.3458], ["O", 0.8386, 0.6774, 0.5505], ["O", 0.8617, 0.5599, 0.451], ["O", 0.9476, 0.303, 0.4772], ["Hf", 0.3906, 0.5931, 0.3395], ["O", 0.599, 0.832, 0.8777], ["O", 0.3153, 0.1303, 0.7502], ["O", 0.5915, 0.6685, 0.3229], ["Hf", 0.1144, 0.3484, 0.8336], ["O", 0.5766, 0.35, 0.7951], ["O", 0.5687, 0.4033, 0.2312], ["Sr", 0.6168, 0.8549, 0.4273], ["O", 0.0239, 0.4163, 0.8821], ["O", 0.7499, 0.1252, 0.8263], ["Sr", 0.3744, 0.5355, 0.4932], ["O", 0.8934, 0.032, 0.5149], ["Hf", 0.6905, 0.524, 0.5008], ["O", 0.498, 0.8857, 0.3371], ["O", 0.1474, 0.4924, 0.352], ["O", 0.6002, 0.0866, 0.4239], ["O", 0.4839, 0.2828, 0.6523], ["O", 0.5503, 0.086, 0.721], ["Sr", 0.7622, 0.3251, 0.8636], ["Sr", 0.1417, 0.8663, 0.7613], ["Sr", 0.8634, 0.956, 0.8406], ["Sr", 0.41, 0.2755, 0.5556], ["Sr", 0.0216, 0.8297, 0.4929], ["O", 0.0327, 0.3606, 0.2627], ["Sr", 0.3617, 0.6038, 0.7535], ["Sr", 0.7554, 0.9261, 0.2933], ["O", 0.8112, 0.7941, 0.23], ["O", 0.4288, 0.0667, 0.5397], ["Sr", 0.5473, 0.6282, 0.2291], ["Sr", 0.0032, 0.1697, 0.5956], ["Sr", 0.748, 0.347, 0.6262], ["O", 0.5171, 0.087, 0.2745], ["Sr", 0.9866, 0.5183, 0.5271], ["Sr", 0.9607, 0.7702, 0.6317], ["Sr", 0.4969, 0.5342, 0.6442], ["O", 0.1532, 0.8064, 0.5704], ["O", 0.0989, 0.1667, 0.841], ["O", 0.7478, 0.3868, 0.7182], ["O", 0.7098, 0.7872, 0.6502], ["O", 0.0659, 0.3489, 0.7598], ["O", 0.8841, 0.7036, 0.7223], ["Sr", 0.692, 0.1362, 0.5181], ["O", 0.3909, 0.6538, 0.4102], ["O", 0.8942, 0.5343, 0.8112], ["O", 0.2803, 0.9153, 0.2129], ["O", 0.6867, 0.6889, 0.4594], ["Hf", 0.7349, 0.785, 0.7277], ["Hf", 0.0389, 0.1828, 0.4726], ["O", 0.3304, 0.6376, 0.2714], ["Sr", 0.8864, 0.3806, 0.3984], ["Hf", 0.0949, 0.0319, 0.3708], ["O", 0.2088, 0.7749, 0.2977], ["O", 0.502, 0.3725, 0.4705], ["O", 0.7965, 0.1607, 0.3289], ["Sr", 0.1218, 0.1599, 0.7238], ["O", 0.0435, 0.194, 0.3892], ["O", 0.3215, 0.4579, 0.8333], ["O", 0.247, 0.8549, 0.4673], ["Hf", 0.6066, 0.11, 0.348], ["Sr", 0.7019, 0.8003, 0.5515], ["O", 0.2327, 0.7131, 0.7902], ["O", 0.1077, 0.118, 0.2977], ["O", 0.586, 0.5605, 0.7272], ["Sr", 0.7543, 0.6065, 0.374], ["Sr", 0.5541, 0.5959, 0.8682], ["O", 0.715, 0.3702, 0.5373], ["Hf", 0.5209, 0.2466, 0.7255], ["Sr", 0.0958, 0.6633, 0.8648], ["Hf", 0.7451, 0.541, 0.7697], ["O", 0.5798, 0.8255, 0.744], ["Sr", 0.3968, 0.1265, 0.4461], ["Hf", 0.2125, 0.6621, 0.6234], ["O", 0.5304, 0.8587, 0.5103], ["O", 0.2764, 0.0384, 0.362], ["O", 0.0008, 0.5172, 0.6242], ["Hf", 0.4148, 0.8748, 0.2634], ["Sr", 0.3522, 0.2231, 0.8414], ["O", 0.0431, 0.8591, 0.8507], ["O", 0.9867, 0.586, 0.2223], ["O", 0.3172, 0.3899, 0.3233], ["Sr", 0.5046, 0.9392, 0.8085], ["H", 0.3344, 0.9962, 0.1916], ["H", 0.5503, 0.3666, 0.1968], ["H", 0.0221, 0.5892, 0.1883], ["H", 0.8264, 0.8341, 0.1961], ["H", 0.3721, 0.9961, 0.9003], ["H", 0.6037, 0.8962, 0.9038], ["H", 0.5559, 0.3719, 0.9323], ["H", 0.1269, 0.9337, 0.8666]]}, "definitions": "The barrier for holes is the channel's valence edge less the insulator's, and that for electrons is the insulator's conduction edge less the channel's. By our own rule, the glass's valence edge passes over one filled level for every 20 anions, which in oxides usually puts it 0.2 to 0.7 eV under the highest, and with nitrogen can put it further. Its conduction edge passes over up to as many empty levels that are spread over fewer than ten atoms.", "notes_on_the_results": {"why_null": "Most of this design's stacks have no gap, so charge can cross their interfaces and pin the line-up. The mean barriers are left null, as are those of each stack with no gap."}, "run_times": ["r²SCAN and HSE06 on the channel in our DFT code, 2 runs (3 to 12 atoms): 8 to 30 s each on 16 vCPUs (AMD EPYC, Intel Xeon).", "melt, quench and vibrations of the glass with PET-MAD, 6 runs (99 atoms): 1,727 to 2,499 s each on 4 vCPUs (AMD EPYC).", "r²SCAN relaxation of the glass in our DFT code, 6 runs (99 atoms): 224 to 1,028 s each on 16 vCPUs (AMD EPYC, Intel Xeon).", "levels of the glass in our DFT code, once with HSE06 and twice with dielectric-dependent PBE0, 6 runs (99 atoms): 492 to 1,170 s each on 16 vCPUs (AMD EPYC, Intel Xeon).", "melt and quench of the film with PET-MAD, 16 runs (120 atoms): 1,386 to 1,909 s each on 4 vCPUs (AMD EPYC).", "relaxation of the sheet on the film with PET-MAD and D3, 16 runs (156 atoms): 379 to 689 s each on 4 vCPUs (AMD EPYC).", "r²SCAN+rVV10 relaxation of the stack in our DFT code, 16 runs (156 atoms): 99 to 565 s each on 16 vCPUs (AMD EPYC, Intel Xeon)."]}